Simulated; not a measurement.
{"formula": "Ag2HfTeO6", "space_group": "R3", "property": "relaxed structure and formation energy", "method": {"name": "r²SCAN", "program": "dft", "known_error": "On oxides and halides in our tests, it missed measured formation enthalpies by 0.07 eV per atom and volumes by 1% on average. Its competing phases and elements may have used any of our builds. Put on one zero, their energies agreed within 0.13 meV per atom in nine of ten, but about one magnetic run in fifty ended in another state."}, "notes": ["A learned potential took the relaxation's first steps, and DFT finished it. No distortion of lower symmetry was looked for, except any that an order of spins or orbitals brings, so the crystal may be unstable against one.", "The values with spin–orbit coupling rest on a further run, with no atom moved. All the others leave it out.", "The hull is built from a list of measured and predicted phases of these elements, in the same method. Most of those were relaxed by a learned potential and then loosely by DFT, which in a few left the potential's cell as it was.", "In our tests the cohesive energies of 22 transition metals missed by 0.4 eV per atom on average, and a compound carries its elements' errors in proportion.", "A label such as Ag1 counts that element's sites, in the structure's order.", "The formation energy is relative to fcc Ag, hcp Hf, trigonal Te and O₂ molecules.", "Our list of phases has no other structure of this formula, so none was compared.", "r²SCAN puts Cu's and Ag's filled d levels too high, so such a compound's gap is typically 0.8 to 1.5 eV too narrow, and can close."], "caution": "Some of these results are doubtful; see the notes after them.", "values": {"formation_energy_eV_per_atom": -1.574, "energy_above_hull_meV_per_atom": 42, "cohesive_energy_eV_per_atom": 4.72, "band_gap_eV": 1.18, "gap_is_direct": false, "least_direct_gap_eV": 1.23, "density_g_per_cm3": 7.37, "volume_Å3_per_atom": 13.91, "magnetic_order": "none", "formation_energy_with_spin_orbit_eV_per_atom": -1.564, "band_gap_with_spin_orbit_eV": 1.14, "least_direct_gap_with_spin_orbit_eV": 1.18, "dimensions_of_bonding": 3, "is_polar": true, "nearest_neighbours_Å": {"Te–O": 1.93, "Hf–O": 2.06, "Ag–O": 2.39}, "neighbours": {"Ag1": "6 O (3 at 2.39 and 3 at 2.67 Å)", "Ag2": "6 O (3 at 2.39 and 3 at 2.67 Å) [AgO₆ octahedron, uneven bonds, angles 68 to 99°]", "Hf": "6 O (3 at 2.06 and 3 at 2.13 Å) [HfO₆ octahedron, angles 74 to 100°]", "Te": "6 O (3 at 1.93 and 3 at 1.96 Å) [TeO₆ octahedron, angles 81 to 98°]", "O1": "1 Te at 1.96 Å, 1 Hf at 2.06 Å (Te–O–Hf 103°) and 2 Ag at 2.39 and 2.67 Å", "O2": "1 Te at 1.93 Å, 1 Hf at 2.13 Å (Te–O–Hf 102°) and 2 Ag at 2.39 and 2.67 Å"}, "shortest_distances_of_other_pairs_Å": {"Ag–Hf": 3.29, "Ag–Ag": 3.29}, "lowest_mixture_of_other_formulas": [{"formula": "Ag2TeO4", "space_group": "C2/c", "share_of_atoms": 0.7, "formation_energy_eV_per_atom": -0.679, "structure_is_from": "the Materials Project"}, {"formula": "HfO2", "space_group": "P2_1/c", "share_of_atoms": 0.3, "formation_energy_eV_per_atom": -3.802, "structure_is_from": "the Materials Project"}], "energy_above_that_mixture_meV_per_atom": 42}, "structure": {"cell": {"a": 5.444, "c": 16.259}, "sites": [["Ag", "3a", 0, 0, 0], ["Ag", "3a", 0, 0, 0.2729], ["Hf", "3a", 0, 0, 0.4749], ["Te", "3a", 0, 0, 0.7951], ["O", "9b", 0.0625, 0.6991, 0.5335], ["O", "9b", 0.0658, 0.344, 0.398]], "relaxed_in": "r²SCAN", "before_relaxation": {"source": "a calculated one, made by putting other elements into a structure from the Materials Project or the Crystallography Open Database and relaxing it with the learned potential PET-OMat", "space_group": "R3", "cell": {"a": 5.492, "c": 16.595}, "sites": [["Ag", "3a", 0, 0, 0], ["Ag", "3a", 0, 0, 0.2702], ["Hf", "3a", 0, 0, 0.4721], ["Te", "3a", 0, 0, 0.7956], ["O", "9b", 0.0621, 0.7033, 0.5326], ["O", "9b", 0.0634, 0.343, 0.3982]]}}, "notes_on_the_results": {"notes": ["In a separate calculation of its elastic constants at 0 K, a strain lowered the structure's energy, so it came out mechanically unstable. These values are for it undistorted.", "Through its 6 O, Ag1 shares a face with 1 Te, edges with 3 Ag, and corners with 6 Hf and 3 Te. Through its 6 O, Ag2 shares a face with 1 Hf, edges with 3 Ag, and corners with 3 Hf and 6 Te. Through its 6 O, Hf shares a face with 1 Ag, edges with 3 Te, and corners with 9 Ag. Through its 6 O, Te shares a face with 1 Ag, edges with 3 Hf, and corners with 9 Ag.", "No lower state came from starting with parallel or opposed spins.", "The band gap is indirect, from a point near k = (0.31, −0.03, 0.67) to Γ. The least direct gap lies at Γ. Here k is in the reciprocal axes of the conventional cell."]}, "run_times": {"relaxation_and_ground_state": ["The learned potential PET-MAD, first guess at the structure, which DFT may not use (10 atoms): 10 s on 4 vCPUs (AMD EPYC).", "r²SCAN single point, 5 runs (10 atoms): from 7 s (50 k-points, light settings) to 20 s (320 k-points) on 4 vCPUs (AMD EPYC), summing to 55 s.", "r²SCAN relaxation (10 atoms, 81 k-points, 7 steps): 15 s on 4 vCPUs (AMD EPYC).", "r²SCAN single point with band energies, 2 runs (10 atoms, 81 k-points): 11 s (bands at 26 k-points) and 19 s (bands at 89 k-points) on 4 vCPUs (AMD EPYC).", "r²SCAN+SOC single point with band energies (10 atoms, 50 k-points, bands at 10 k-points): 20 s on 4 vCPUs (AMD EPYC).", "Together these used 8.7 vCPU-minutes."]}}